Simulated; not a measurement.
{"formula": "FePt", "space_group": "P4/mmm", "property": "sound speeds, the Debye temperature, and rough estimates of the thermal conductivity", "method": {"name": "Christoffel's equation for sound, starting from the crystal as relaxed in AM05", "program": "VASP 6.6.1", "run_in": "AM05", "by_quantity": ["Debye temperature, longitudinal speed of sound, transverse speed of sound: AM05, from the elastic constants"], "in_general": "The elastic constants, from strained cells in the ground state's own method, give the speeds and the Debye temperature. Cahill's model gives the conductivity of a glass, and Slack's formula a rough one for the crystal, with no scattering calculated and the anharmonicity guessed from Poisson's ratio. In our test on 51 measured crystals, with r²SCAN's elastic constants, Slack's was typically off by a factor of 2.6, either way. The ground state's own program gives the stresses. Our own scripts fit the elastic constants to them, and apply the published formulas."}, "structure": {"cell": {"a": 2.706, "c": 3.622}, "sites": [["Fe", "1a", 0, 0, 0], ["Pt", "1d", 0.5, 0.5, 0.5]], "relaxed_in": "AM05", "starting_structure": "a measured one from the Crystallography Open Database"}, "values": {"longitudinal_sound_speed_of_a_polycrystal_in_km/s": 4.95, "shear_sound_speed_of_a_polycrystal_in_km/s": 2.74, "Debye_mean_of_the_sound_speeds_in_km/s": 3.02, "highest_sound_speed_in_any_direction_in_km/s": 5.25, "lowest_sound_speed_in_any_direction_in_km/s": 2.21, "acoustic_impedance_of_a_polycrystal_in_MRayl": 77.8, "Debye_temperature_from_the_elastic_constants_in_K": 380, "least_lattice_thermal_conductivity_at_300_K_by_Cahill's_model_in_W/(m_K)": 0.93, "lattice_thermal_conductivity_at_300_K_by_Slack's_formula_in_W/(m_K)": null}, "notes_on_the_results": {"notes": ["Sound, from the elastic constants by VASP's AM05: in a polycrystal 4.95 km/s lengthwise and 2.74 in shear, from a bulk modulus of 229 GPa, a shear modulus of 118 GPa and a density of 15.71 g/cm³. Its acoustic impedance is 77.8 MRayl.", "The three waves' speeds in km/s are 5.16, 3.07 and 2.21 along a; 4.66, 3.07 and 3.07 along c. Over all directions they range from 2.21 to 5.25.", "Debye temperature: 380 K, from a mean speed of 3.02 km/s, which is over the single crystal's directions and weights the slowest waves most.", "Cahill's model gives 0.93 W/(m K) at 300 K for the conductivity that its lattice would have as a glass, which is roughly the least that it could have.", "In AM05 it is a metal, whose electrons carry and scatter heat, so Slack's estimate is left out."]}, "run_times": {"this_calculation": ["The learned potential PET-OMat, finite-difference Hessian to precondition DFT's relaxation, 5 runs (4 atoms): 1 s each on 4 vCPUs (AMD EPYC), summing to 5 s.", "VASP, AM05 relaxation in a fixed cell for the elastic constants, 5 runs (4 atoms, 7,290 k-points, spin-polarised, 1 step): 9.7 to 58 min each on 16 vCPUs, summing to 2.3 h.", "Together these used 37 vCPU-hours."]}}